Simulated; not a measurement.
{"formula": "C16H11OCl", "space_group": "P1", "property": "electric field gradients and quadrupole couplings", "method": {"name": "r²SCAN+rVV10", "program": "dft", "known_error": "In our tests on 74 crystals, 83 quadrupole couplings of various elements lay typically 10% from the measured ones, and within 25% four times in five, though small ones can be far off."}, "notes": ["The gradients are for atoms at rest. Vzz is the tensor's principal value of largest size. A coupling is the size of eQVzz/h, for the isotope's tabulated quadrupole moment Q (Stone, IAEA, INDC(NDS)-0833, 2021). A site's number counts its element's sites in the structure's order.", "Our tests had no ²H. Where water or a CH₃, NH₃ or NH₄ group turns, a measured coupling is an average, and can be far smaller.", "The remaining notes are on the crystal's structure and ground state.", "In a crystal of molecules, the gap in r²SCAN+rVV10 was typically 35 to 45% narrower than by G₀W₀ in our tests."], "values": {"sites": {"C1": {"Vzz_1e21_V_per_m2": 2.65, "asymmetry": 0.22}, "C2": {"Vzz_1e21_V_per_m2": 3.44, "asymmetry": 0.06}, "C3": {"Vzz_1e21_V_per_m2": 2.74, "asymmetry": 0.06}, "C4": {"Vzz_1e21_V_per_m2": 2.71, "asymmetry": 0.14}, "C5": {"Vzz_1e21_V_per_m2": -3.67, "asymmetry": 0.66}, "C6": {"Vzz_1e21_V_per_m2": 2.98, "asymmetry": 0.13}, "C7": {"Vzz_1e21_V_per_m2": 2.46, "asymmetry": 0.27}, "C8": {"Vzz_1e21_V_per_m2": 3.52, "asymmetry": 0.3}, "C9": {"Vzz_1e21_V_per_m2": 3.15, "asymmetry": 0.12}, "C10": {"Vzz_1e21_V_per_m2": 2.49, "asymmetry": 0.28}, "C11": {"Vzz_1e21_V_per_m2": 0.88, "asymmetry": 0.51}, "C12": {"Vzz_1e21_V_per_m2": 4.46, "asymmetry": 0.13}, "C13": {"Vzz_1e21_V_per_m2": 2.56, "asymmetry": 0.45}, "C14": {"Vzz_1e21_V_per_m2": 3.23, "asymmetry": 0.12}, "C15": {"Vzz_1e21_V_per_m2": 2.44, "asymmetry": 0.31}, "C16": {"Vzz_1e21_V_per_m2": 3.21, "asymmetry": 0.4}, "H1": {"Vzz_1e21_V_per_m2": 2.85, "asymmetry": 0.05, "isotope": "2H", "quadrupole_coupling_size_MHz": 0.197, "highest_NQR_line_MHz": 0.15}, "H2": {"Vzz_1e21_V_per_m2": 2.9, "asymmetry": 0.07, "isotope": "2H", "quadrupole_coupling_size_MHz": 0.201, "highest_NQR_line_MHz": 0.154}, "H3": {"Vzz_1e21_V_per_m2": 2.74, "asymmetry": 0.06, "isotope": "2H", "quadrupole_coupling_size_MHz": 0.189, "highest_NQR_line_MHz": 0.145}, "H4": {"Vzz_1e21_V_per_m2": 2.87, "asymmetry": 0.06, "isotope": "2H", "quadrupole_coupling_size_MHz": 0.198, "highest_NQR_line_MHz": 0.152}, "H5": {"Vzz_1e21_V_per_m2": 2.71, "asymmetry": 0.04, "isotope": "2H", "quadrupole_coupling_size_MHz": 0.187, "highest_NQR_line_MHz": 0.142}, "H6": {"Vzz_1e21_V_per_m2": 2.89, "asymmetry": 0.07, "isotope": "2H", "quadrupole_coupling_size_MHz": 0.2, "highest_NQR_line_MHz": 0.153}, "H7": {"Vzz_1e21_V_per_m2": 2.87, "asymmetry": 0.04, "isotope": "2H", "quadrupole_coupling_size_MHz": 0.199, "highest_NQR_line_MHz": 0.151}, "H8": {"Vzz_1e21_V_per_m2": 2.58, "asymmetry": 0.04, "isotope": "2H", "quadrupole_coupling_size_MHz": 0.179, "highest_NQR_line_MHz": 0.136}, "H9": {"Vzz_1e21_V_per_m2": 2.86, "asymmetry": 0.08, "isotope": "2H", "quadrupole_coupling_size_MHz": 0.198, "highest_NQR_line_MHz": 0.152}, "H10": {"Vzz_1e21_V_per_m2": 2.9, "asymmetry": 0.06, "isotope": "2H", "quadrupole_coupling_size_MHz": 0.2, "highest_NQR_line_MHz": 0.153}, "H11": {"Vzz_1e21_V_per_m2": 2.86, "asymmetry": 0.06, "isotope": "2H", "quadrupole_coupling_size_MHz": 0.197, "highest_NQR_line_MHz": 0.151}, "O": {"Vzz_1e21_V_per_m2": -15.8, "asymmetry": 0.09, "isotope": "17O", "quadrupole_coupling_size_MHz": 9.79, "highest_NQR_line_MHz": 2.93}, "Cl": {"Vzz_1e21_V_per_m2": 34.4, "asymmetry": 0.12, "Vzz_axis": "towards a neighbouring C", "isotope": "35Cl", "quadrupole_coupling_size_MHz": 67.9, "highest_NQR_line_MHz": 34.0}}}, "structure": {"cell": {"a": 3.795, "b": 6.417, "c": 12.065, "alpha": 92.06, "beta": 95.59, "gamma": 102.69}, "sites": [["C", "1a", 0, 0, 0], ["C", "1a", -0.0029, 0.9438, 0.474], ["C", "1a", 0.1086, 0.8451, 0.5677], ["C", "1a", 0.1151, 0.1641, 0.4646], ["C", "1a", 0.1417, 0.7421, 0.1727], ["C", "1a", 0.212, 0.0872, 0.0998], ["C", "1a", 0.2837, 0.9613, 0.1863], ["C", "1a", 0.3415, 0.9703, 0.6524], ["C", "1a", 0.3501, 0.2895, 0.5487], ["C", "1a", 0.4621, 0.1899, 0.6422], ["C", "1a", 0.4989, 0.9012, 0.7603], ["C", "1a", 0.7114, 0.2838, 0.7411], ["C", "1a", 0.7339, 0.1049, 0.8151], ["C", "1a", 0.858, 0.7776, 0.99], ["C", "1a", 0.9287, 0.6499, 0.0757], ["C", "1a", 0.9417, 0.1442, 0.914], ["H", "1a", 0.0133, 0.6748, 0.5758], ["H", "1a", 0.0173, 0.2362, 0.3913], ["H", "1a", 0.0866, 0.3105, 0.9316], ["H", "1a", 0.3211, 0.2585, 0.1098], ["H", "1a", 0.285, 0.827, 0.8106], ["H", "1a", 0.4479, 0.0313, 0.2626], ["H", "1a", 0.4438, 0.4608, 0.543], ["H", "1a", 0.6508, 0.7779, 0.745], ["H", "1a", 0.6964, 0.7013, 0.9147], ["H", "1a", 0.8216, 0.4786, 0.0671], ["H", "1a", 0.8128, 0.8485, 0.4075], ["O", "1a", 0.872, 0.4716, 0.7596], ["Cl", "1a", 0.2364, 0.5778, 0.2775]], "relaxed_in": "r²SCAN+rVV10", "starting_structure": "a measured one from the Crystallography Open Database"}, "ground_state": {"method": "r²SCAN+rVV10", "program": "dft", "energy_above_hull_meV_per_atom": 200, "magnetic_order": "none"}, "notes_on_the_results": {"notes": ["By Löwdin's projections, Cl's p orbital along the axis of Vzz holds 1.28 electrons, and the two across it 1.93 each on average. These counts move charge from anions to cations, so they compare only between sites with like neighbours, and to about 0.03 electron. In our tests such counts followed large changes of a gradient, but not always those of about 10%."]}, "run_times": {"this_property": ["r²SCAN+rVV10 single point with electric field gradients (29 atoms, 160 k-points): 18 s on 16 vCPUs (AMD EPYC).", "r²SCAN+rVV10 single point (29 atoms, 160 k-points): 31 s on 16 vCPUs (AMD EPYC).", "Together these used 13 vCPU-minutes."]}}